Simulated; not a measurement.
{"formula": "CsNa2I3", "space_group": "Immm", "property": "effective masses", "method": {"name": "r²SCAN+rVV10 without spin–orbit coupling or phonons, as the bare bands' conductivity masses, averaged over each edge's carriers at 300 K", "program": "The DFT code and BoltzTraP2 26.3.1", "known_error": "In our tests against HSE06 with spin–orbit coupling, r²SCAN's mean masses were 8% off for the electrons of 12 semiconductors and 13% off for the holes of nine, which were mostly too light."}, "notes": ["A carrier's mass is the harmonic mean over directions.", "The distance to the next band is the least at one k-point, among the states within 0.1 eV of the edge.", "Spin–orbit coupling on its heavy atoms can change the masses markedly.", "The remaining notes are on the crystal's structure and ground state.", "The gap of a halide in r²SCAN+rVV10 is typically 25 to 35% too narrow, by our tests.", "With spin–orbit coupling a gap in r²SCAN+rVV10 is usually too narrow, so it needn't be nearer the real one than the gap without."], "structure": {"cell": {"a": 4.824, "b": 6.341, "c": 16.285}, "sites": [["Cs", "2a", 0, 0, 0], ["Na", "4i", 0, 0, 0.3111], ["I", "2c", 0.5, 0.5, 0], ["I", "4j", 0.5, 0, 0.1909]], "relaxed_in": "r²SCAN+rVV10", "starting_structure": "a calculated one, made by putting other elements into a structure from the Materials Project or the Crystallography Open Database and relaxing it with the learned potential PET-OMat"}, "values": {"electron_mass_mₑ": 0.34, "electron_masses_by_direction_mₑ": {"along c": 0.33, "along a": 0.34, "along b": 0.36}, "electron_density_of_states_mass_mₑ": 0.33, "effective_density_of_conduction_states_at_300_K_per_cm3": 4.8e+18, "conduction_bottom_at": "Γ", "distance_to_the_next_conduction_band_eV": 1.0, "hole_mass_mₑ": 1.5, "hole_masses_by_direction_mₑ": {"along b": 1.0, "along a": 2.1, "along c": 2.1}, "hole_density_of_states_mass_mₑ": 1.8, "effective_density_of_valence_states_at_300_K_per_cm3": 6e+19, "valence_top_at": "Γ", "distance_to_the_next_valence_band_eV": 0.0}, "ground_state": {"method": "r²SCAN+rVV10", "program": "dft", "energy_above_hull_meV_per_atom": 37, "magnetic_order": "none"}, "run_times": {"this_property": ["r²SCAN+rVV10 single point with band energies, 2 runs (6 atoms, 48 k-points): 14 s (bands at 48 k-points) and 15 s (bands at 53 k-points) on 4 vCPUs (Intel Xeon).", "r²SCAN+rVV10 single point with band energies, 4 runs (6 atoms, 48 k-points): from 9 s (bands at 266 k-points) to 36 s (bands at 320 k-points) on 16 vCPUs, summing to 68 s.", "BoltzTraP2, band interpolation and Boltzmann transport (6 atoms, 5 bands, 615 irreducible k-points): 18 s on 4 vCPUs (AMD EPYC).", "Together these used 21 vCPU-minutes."]}}